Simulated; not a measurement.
{"formula": "RaFeF6", "space_group": "C2/m", "property": "Bader charges", "method": {"name": "r²SCAN+U (U = 2.5 eV on Fe), with Bader's analysis of the density", "program": "our DFT code", "known_error": "In our tests on over 100 crystals, our DFT code's and VASP's mean charges of an element differed by 0.01 e in the median, and by about 0.3 e at most, in perchlorates, where our DFT code's match a calculation with all the electrons."}, "notes": ["Sites are numbered by element in the order of the structure's list, and are given only where an element's atoms differ by 0.05 e or more.", "A Bader charge is not an oxidation state: in a salt it's usually smaller, and in an alloy it also counts how the atoms share the space.", "Our own script averages the atoms' charges, and gives any maximum of the density on a bond between two like atoms of a non-metal or metalloid to those atoms.", "The values leave out spin–orbit coupling.", "The remaining notes are on the crystal's structure and ground state.", "Nearly all the compounds of Ra from which the hull is built are copies of like elements' compounds, so a missing competing phase is likelier than usual.", "In our tests on five chlorides and bromides, the gap in r²SCAN with a U was up to 1.5 eV too narrow. We have tested no fluoride, whose gap may be several eV too narrow.", "r²SCAN+U can choose the wrong magnetic order, or give one to a crystal that really has none.", "With a U, an order of the d orbitals can distort a crystal far more than it really does."], "caution": "The crystal's structure or ground state is in some doubt; see the notes after the results.", "structure": {"cell": {"a": 6.338, "b": 7.364, "c": 5.201, "beta": 102.37}, "sites": [["Ra", "2a", 0, 0, 0], ["Fe", "2d", 0, 0.5, 0.5], ["F", "4i", 0.2387, 0, 0.5665], ["F", "8j", 0.096, 0.3243, 0.7619]], "relaxed_in": "r²SCAN+U (U = 2.5 eV on Fe)", "starting_structure": "a guess, made by putting other elements into another crystal's structure, with its cell estimated from like compounds, by learned potentials and a fit to DFT's volumes"}, "values": {"mean_charges_e": {"Ra": 1.82, "Fe": 2.24, "F": -0.68}, "charges_of_unlike_sites_e": {"F1": -0.6, "F2": -0.71}, "mean_basin_volumes_Å3": {"Ra": 26.4, "Fe": 6.3, "F": 14.3}}, "ground_state": {"method": "r²SCAN+U", "program": "our DFT code", "energy_above_hull_meV_per_atom": 0, "magnetic_order": "ferromagnetic", "kind_of_order_is_decided_in_this_method": false}, "notes_on_the_results": {"notes": ["The remaining notes are on the crystal's structure and ground state.", "The crystal's relaxation began in space group R-3m with 8 atoms in the primitive cell, and didn't keep that symmetry.", "The magnetic order is undecided, since the lowest states are too close to rank with confidence."]}, "run_times": {"this_property": ["Our DFT code, r²SCAN+U single point with Bader charges (8 atoms, 360 k-points, spin-polarised): 19 s on 16 vCPUs (AMD EPYC)."]}}